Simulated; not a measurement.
{"formula": "C4H4Cl6Ga2N2", "space_group": "P2_1/c", "property": "Bader charges", "method": {"name": "r²SCAN+rVV10, with Bader's analysis of the density", "program": "our DFT code", "known_error": "In our tests on over 100 crystals, our DFT code's and VASP's mean charges of an element differed by 0.01 e in the median, and by about 0.3 e at most, in perchlorates, where our DFT code's match a calculation with all the electrons."}, "notes": ["A Bader charge is not an oxidation state: in a salt it's usually smaller, and in an alloy it also counts how the atoms share the space.", "Our own script averages the atoms' charges, and gives any maximum of the density on a bond between two like atoms of a non-metal or metalloid to those atoms.", "The remaining notes are on the crystal's structure and ground state.", "In a crystal of molecules, the gap in r²SCAN+rVV10 was typically 35 to 45% narrower than by G₀W₀ in our tests."], "values": {"mean_charges_e": {"Ga": 1.67, "C": 0.57, "N": -1.36, "H": 0.17, "Cl": -0.6}, "mean_basin_volumes_Å3": {"Ga": 10.5, "C": 10.1, "N": 13.1, "H": 5.4, "Cl": 34.1}}, "structure": {"cell": {"a": 6.642, "b": 15.238, "c": 7.24, "beta": 118.69}, "sites": [["Ga", "4e", 0.247, 0.1295, 0.2817], ["C", "4e", 0.0594, 0.0834, 0.5646], ["C", "4e", 0.0463, 0.5313, 0.8507], ["N", "4e", 0.1037, 0.0515, 0.416], ["H", "4e", 0.1082, 0.1506, 0.6154], ["H", "4e", 0.0871, 0.5563, 0.7326], ["Cl", "4e", 0.0548, 0.6852, 0.4761], ["Cl", "4e", 0.4166, 0.036, 0.1787], ["Cl", "4e", 0.4645, 0.2157, 0.5308]], "relaxed_in": "r²SCAN+rVV10", "starting_structure": "a measured one from the Crystallography Open Database"}, "ground_state": {"method": "r²SCAN+rVV10", "program": "our DFT code", "energy_above_hull_meV_per_atom": 150, "magnetic_order": "none"}, "notes_on_the_results": {"notes": ["The basins leave out 2% of the cell, where the density is under 0.001 electrons per bohr³."]}, "run_times": {"this_property": ["Our DFT code, r²SCAN+rVV10 single point with Bader charges (36 atoms, 60 k-points): 28 s on 16 vCPUs (AMD EPYC)."]}}